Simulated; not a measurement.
{"formula": "NiPd3Zn4", "space_group": "I4/mmm", "property": "electric field gradients and quadrupole couplings", "method": {"name": "r²SCAN", "program": "our DFT code", "known_error": "In our tests on 74 crystals, 83 quadrupole couplings of various elements lay typically 10% from the measured ones, and within 25% four times in five, though small ones can be far off."}, "notes": ["The gradients are for atoms at rest. Vzz is the tensor's principal value of largest size. A coupling is the size of eQVzz/h, for the isotope's tabulated quadrupole moment Q (Stone, IAEA, INDC(NDS)-0833, 2021). A site's number counts its element's sites in the structure's order."], "caution": "Some of these results are doubtful; see the notes after them.", "values": {"sites": {"Ni": {"Vzz_1e21_V_per_m2": null}, "Pd1": {"Vzz_1e21_V_per_m2": null}, "Pd2": {"Vzz_1e21_V_per_m2": -1.27, "asymmetry": 0.0, "isotope": "105Pd", "quadrupole_coupling_size_MHz": 20.3, "highest_NQR_line_MHz": 6.08}, "Zn": {"Vzz_1e21_V_per_m2": 0.67, "asymmetry": 0.57, "Vzz_axis": "along c (towards a neighbouring Zn)", "isotope": "67Zn", "quadrupole_coupling_size_MHz": 1.97, "highest_NQR_line_MHz": 0.559}}}, "structure": {"cell": {"a": 4.315, "c": 11.497}, "sites": [["Ni", "2a", 0, 0, 0], ["Pd", "2b", 0, 0, 0.5], ["Pd", "4e", 0, 0, 0.2457], ["Zn", "8g", 0, 0.5, 0.1207]], "relaxed_in": "r²SCAN", "starting_structure": "a calculated one from the Alexandria database"}, "ground_state": {"method": "r²SCAN", "program": "our DFT code", "energy_above_hull_meV_per_atom": 32, "magnetic_order": "none"}, "notes_on_the_results": {"notes": ["In 10²¹ V/m², Vzz comes out as −0.52 (asymmetry 0.00) at Ni and −0.25 (asymmetry 0.00) at Pd1. That isn't given as a value, since it changes much with the k-points.", "At Zn, a coarser mesh of k-points changes the gradient by 6%.", "The gradient at Pd2 is what is left of large parts that cancel. In our repeats of gradients over 0.3 × 10²¹ V/m² that passed our other checks, our DFT code's and VASP's sizes differed by over a quarter at 3 of 36 sites of Pd and 12 of 55 of Pt.", "At Pd2, a coarser mesh of k-points may change the gradient by up to a quarter, or by 0.04 × 10²¹ V/m² where it is small."]}, "run_times": {"this_property": ["Our DFT code, r²SCAN single point with electric field gradients (8 atoms, 4,000 k-points): 17 s on 16 vCPUs (AMD EPYC).", "Our DFT code, r²SCAN single point with electric field gradients (8 atoms, 1,728 k-points): 35 s on 4 vCPUs (AMD EPYC).", "Together these used 6.9 vCPU-minutes."]}}